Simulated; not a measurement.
{"formula": "Pt2TeSe3", "space_group": "C2/m", "property": "Seebeck coefficient against doping and temperature", "of": {"carriers": "holes"}, "method": {"name": "Boltzmann equation at a constant relaxation time, on r²SCAN's bands with spin–orbit coupling and without rVV10", "program": "The DFT code and BoltzTraP2 26.3.1", "known_error": "In our tests on six undoped semimetals at 300 K, it had the wrong sign in four, and missed the measured coefficients by 9 to 177 μV/K. In later tests with the DFT code on ScAs and WSi₂, whose bands overlap by over 1 eV, it had the right signs, and missed their small coefficients by up to 7 μV/K. In our tests on 18 doped crystals with gaps under 1 eV in r²SCAN, it missed 76 measured coefficients by 24 μV/K in the median, and nine in ten by under 100. Our checks add no k-points between the lines that a note describes, so a value can occasionally be off by several times what they show, above all where many bands cross near an edge, as in a supercell."}, "notes": ["The undoped values hang on the gap, and the coefficient above all on the assumption that electrons and holes have the same relaxation time.", "Each mass is that of one parabolic band with as many holes and the same conductivity or Seebeck coefficient. Those are of the holes alone, and count the undoped crystal's own among them.", "The values without an axis are for grains of all orientations side by side. In so low a symmetry the axes are the conductivity's principal ones, which are found anew at each doping and temperature.", "While one sign of carrier conducts, the coefficient depends on how the relaxation time changes with energy, and not on its length. The second set of values has scattering in proportion to the density of states, which in doped crystals missed measurements by more, nearly always falling short, and sometimes had the wrong sign.", "Doping only moves the Fermi level in the static crystal's bands, which is crude at 10²¹ per cm³. Phonon drag and polarons are left out, and whether the crystal can be so doped or so heated isn't calculated.", "The remaining notes are on the crystal's structure and ground state.", "Without spin–orbit coupling, a narrow gap in r²SCAN+rVV10 of a compound of Sb, Te, Hg or Tl can be too wide as well as too narrow."], "caution": "Some of these results are doubtful; see the notes after them.", "values": {"net_doping_per_cm3": [1e+18, 1e+19, 1e+20, 1e+21], "seebeck_coefficient_microvolt_per_K": {"300 K": [-54, 59, 186, 33], "600 K": [-76, -61, 77, 62], "900 K": [-90, -85, -27, 83]}, "seebeck_coefficient_with_scattering_by_density_of_states_microvolt_per_K": {"300 K": [-156, -92, 150, 30], "600 K": [-98, -91, 6, 50], "900 K": [-74, -71, -38, 56]}, "seebeck_coefficient_by_axis_microvolt_per_K": {"best conducting": {"300 K": [-167, 138, 185, 24], "600 K": [-113, -101, 111, 89], "900 K": [-94, -89, -30, 112]}, "second": {"300 K": [-39, -79, 172, 51], "600 K": [-68, -48, 47, 47], "900 K": [-92, -86, -21, 64]}, "third": {"300 K": [115, 126, 206, 12], "600 K": [-25, -13, 69, 34], "900 K": [-81, -77, -31, 51]}}, "conductivity_over_relaxation_time_1e18_per_ohm_m_s": {"300 K": [0.8, 0.79, 2.9, 25], "600 K": [4.4, 4.3, 4.6, 23], "900 K": [9.7, 9.6, 9.1, 22]}, "conductivity_over_relaxation_time_by_axis_1e18_per_ohm_m_s": {"best conducting": {"300 K": [1.0, 0.84, 4.0, 30], "600 K": [5.4, 5.2, 5.4, 29], "900 K": [12, 12, 11, 29]}, "second": {"300 K": [0.81, 0.83, 2.6, 30], "600 K": [4.6, 4.6, 4.9, 27], "900 K": [11, 10, 10, 24]}, "third": {"300 K": [0.59, 0.7, 2.1, 15], "600 K": [3.1, 3.1, 3.6, 13], "900 K": [6.6, 6.6, 6.3, 12]}}, "undoped_seebeck_coefficient_microvolt_per_K": {"300 K": -66, "600 K": -78, "900 K": -91}, "undoped_seebeck_coefficient_with_scattering_by_density_of_states_microvolt_per_K": {"300 K": -160, "600 K": -99, "900 K": -74}, "undoped_seebeck_coefficient_by_axis_microvolt_per_K": {"best conducting": {"300 K": -174, "600 K": -114, "900 K": -95}, "second": {"300 K": -54, "600 K": -70, "900 K": -93}, "third": {"300 K": 106, "600 K": -27, "900 K": -82}}, "undoped_conductivity_over_relaxation_time_1e18_per_ohm_m_s": {"300 K": 0.81, "600 K": 4.4, "900 K": 9.7}, "undoped_conductivity_over_relaxation_time_by_axis_1e18_per_ohm_m_s": {"best conducting": {"300 K": 1.0, "600 K": 5.4, "900 K": 12}, "second": {"300 K": 0.82, "600 K": 4.6, "900 K": 11}, "third": {"300 K": 0.59, "600 K": 3.1, "900 K": 6.6}}, "undoped_carriers_of_each_sign_per_cm3": {"300 K": 9.8e+18, "600 K": 5.5e+19, "900 K": 1.3e+20}, "fermi_level_below_the_valence_band_top_eV": {"300 K": [-0.05, -0.04, 0.02, 0.19], "600 K": [-0.06, -0.06, -0.02, 0.19], "900 K": [-0.07, -0.06, -0.03, 0.17]}, "conductivity_mass_in_electron_masses": {"300 K": [0.98, 0.98, 0.99, 1.1], "600 K": [1.0, 1.0, 1.0, 1.2], "900 K": [1.1, 1.1, 1.1, 1.3]}, "seebeck_mass_in_electron_masses": {"300 K": [2.1, 2.1, 2.0, 1.1], "600 K": [1.7, 1.7, 1.6, 1.1], "900 K": [1.4, 1.4, 1.4, 1.1]}, "highest_power_factor_over_relaxation_time_1e10_W_per_m_K2_s": {"300 K": 11, "600 K": 16, "900 K": 15}, "doping_at_that_power_factor_per_cm3": {"300 K": 2e+20, "600 K": 4e+20, "900 K": 8e+20}, "seebeck_coefficient_at_that_power_factor_microvolt_per_K": {"300 K": 148, "600 K": 118, "900 K": 92}, "gap_of_these_bands_eV": 0.08}, "structure": {"cell": {"a": 15.853, "b": 3.764, "c": 13, "beta": 131.43}, "sites": [["Pt", "4i", 0.2456, 0, 0.1201], ["Pt", "4i", 0.253, 0, 0.6249], ["Te", "4i", 0.1233, 0, 0.1916], ["Se", "4i", 0.1472, 0, 0.7079], ["Se", "4i", 0.362, 0, 0.5468], ["Se", "4i", 0.3615, 0, 0.0506]], "relaxed_in": "r²SCAN+rVV10", "starting_structure": "a calculated one from the Alexandria database"}, "ground_state": {"method": "r²SCAN+rVV10", "program": "dft", "energy_above_hull_meV_per_atom": 34, "magnetic_order": "none"}, "notes_on_the_results": {"notes": ["The undoped crystal's own electrons and holes change the coefficient by 10 μV/K or more up to 10²⁰ per cm³ at 300 K, up to 10²⁰ at 600 K and up to 10²¹ at 900 K, and the second set's often at heavier doping and lower temperature too. Those values, of which some even have their sign reversed, hang on the gap, and on giving electrons and holes the same relaxation time. r²SCAN usually makes a gap too narrow. HSE06 gives these bands a gap of 0.30 eV.", "The bands have a gap of 0.08 eV, against a gap of 0.14 eV without spin–orbit coupling. A narrow gap or an overlap can change much with the method, and these results with it.", "Within 0.3 eV of their top, the valence bands have maxima at a point near k = (0.26, 0, −0.34) (2 valleys). Here k is in the reciprocal axes of the conventional cell. Valleys with a barrier of under 15 meV between them count as one. Where two bands cross, the interpolation can make the crossing look like a valley.", "The sums count the calculated bands' states within 1.2 eV of the band edges, with BoltzTraP2's limit on the Fermi function's argument (fd._FD_XMAX) set to 60. For the second set, our script finds the mean squared velocity at each energy in bins of 0.005 meV, on up to eight randomly shifted k-meshes.", "BoltzTraP2 interpolated the bands from 1,168 k-points that symmetry leaves distinct, and misses further points near the edges by about 1 meV. The crystal's lattice planes lie up to 9.7 Å apart, so each k-point near a band edge was put on a line of 12 across the zone, at right angles to those planes. As a check, the sums were repeated with lines of half as many, and with a Fourier series that is smoother from one line to the next, and on a coarser mesh of the interpolated bands, each time with other random shifts. That changes the given tables of Seebeck coefficients and conductivities by 3% or less, with a coefficient's size taken as at least 86 μV/K and at most 500.", "The highest power factor is sought among the dopings of 10¹⁷ to 10²¹ per cm³ that give the coefficient the carriers' own sign, and leave the Fermi level within 0.5 eV of the gap. At 900 K its coefficient is under 100 μV/K in size, so the carriers' own conduction of heat would leave a poor thermoelectric."]}, "run_times": {"this_property": ["r²SCAN single point, 2 runs (12 atoms): 17 s (36 k-points) and 20 s (120 k-points) on 4 vCPUs (AMD EPYC).", "r²SCAN single point with band energies, 3 runs (12 atoms, 80 k-points): from 12 s (bands at 45 k-points) to 18 s (bands at 127 k-points) on 16 vCPUs (AMD EPYC), summing to 45 s.", "r²SCAN+SOC single point with band energies, 5 runs (12 atoms, 81 k-points): from 20 s (bands at 36 k-points) to 1.7 min (bands at 130 k-points) on 16 vCPUs, summing to 6.5 min.", "r²SCAN+SOC single point with band energies, 4 runs (12 atoms, 81 k-points): from 77 s (bands at 166 k-points) to 2.5 min (bands at 165 k-points) on 16 vCPUs (Intel Xeon), summing to 8.1 min.", "BoltzTraP2, band interpolation and Boltzmann transport, 4 runs (12 atoms, 11 bands): from 10 s (1,000 irreducible k-points) to 24 s (1,168 irreducible k-points) on 4 vCPUs (AMD EPYC), summing to 55 s.", "BoltzTraP2, band interpolation and search for valleys (12 atoms, 11 bands, 511 irreducible k-points): 4 s on 4 vCPUs (AMD EPYC).", "Together these used 4.2 vCPU-hours."]}}